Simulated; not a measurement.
{"formula": "Zr6ZnGa", "space_group": "Pm-3", "property": "electric field gradients and quadrupole couplings", "method": {"name": "r²SCAN", "program": "dft", "known_error": "In our tests on 74 crystals, 83 quadrupole couplings of various elements lay typically 10% from the measured ones, and within 25% four times in five, though small ones can be far off."}, "notes": ["The gradients are for atoms at rest. Vzz is the tensor's principal value of largest size. A coupling is the size of eQVzz/h, for the isotope's tabulated quadrupole moment Q (Stone, IAEA, INDC(NDS)-0833, 2021)."], "structure": {"cell": {"a": 5.493}, "sites": [["Zr", "6f", 0.2494, 0, 0.5], ["Zn", "1a", 0, 0, 0], ["Ga", "1b", 0.5, 0.5, 0.5]], "relaxed_in": "r²SCAN", "starting_structure": "a calculated one from the Alexandria database"}, "values": {"sites": {"Zr": {"Vzz_1e21_V_per_m2": 12.1, "asymmetry": 0.12, "Vzz_axis": "along ⟨100⟩ (towards a neighbouring Zr)", "isotope": "91Zr", "quadrupole_coupling_size_MHz": 51.3, "highest_NQR_line_MHz": 15.3}, "Zn": {"Vzz_1e21_V_per_m2": 0.0}, "Ga": {"Vzz_1e21_V_per_m2": 0.0}}}, "ground_state": {"method": "r²SCAN", "program": "dft", "energy_above_hull_meV_per_atom": 46, "magnetic_order": "none"}, "notes_on_the_results": {"notes": ["Among the atoms of Zr, Vzz lies along 3 different directions."]}, "run_times": {"this_property": ["r²SCAN single point with electric field gradients (8 atoms, 2,662 k-points): 11 s on 16 vCPUs (AMD EPYC).", "r²SCAN single point with electric field gradients (8 atoms, 1,024 k-points): 19 s on 4 vCPUs (AMD EPYC).", "Together these used 4.2 vCPU-minutes."]}}